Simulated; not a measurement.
{"material": "NbPtSi", "space_group": "Pnma (62)", "method": "Plane-wave PAW DFT in our DFT code, on a perfect, fully ordered crystal, which may really be disordered, or stable only at another pressure or temperature. The main method, r²SCAN, relaxed it at 0 K within its space group, and searched its primitive cell for a lower electronic or magnetic state. Its Fermi surface is in r²SCAN, PBEsol, LAK (the meta-GGA of Lebeda, Aschebrock and Kümmel), HSE06 and r²SCAN with spin–orbit coupling, all from that structure and any moments, with no further search. Spin–orbit coupling is left out unless it's named. The interpolated bands were cut into sheets at a row of energies, for a thermal mean at 295 K, and Chambers's formula was summed over the electrons' semiclassical orbits on them, without magnetic breakdown. Except in any section on phonons, the scattering isn't calculated. Every state is assumed to have either the same mean free path λ or the same relaxation time, whose size then cancels from the weak-field Hall coefficient. In PBEsol and r²SCAN with spin–orbit coupling the sheets are the program's coarser ones, since the run with the usual ones failed. The Hall tensors for assumed scattering in PBEsol and r²SCAN with spin–orbit coupling, at 295 K, and any bands' parts of them, come instead from further runs, in which our own code summed the weak-field limit of Chambers's formula over the sheets' triangles, with no orbits. Those sheets were cut at the usual accuracy, though in PBEsol and r²SCAN with spin–orbit coupling without the program's optional refinement.", "definitions": "The Hall tensor R is that of E = (R B) × J, and is negative for electrons. Its mean is a third of its trace. The Hall density is 1/|eR|, from that mean, and counts the carriers only for a single round pocket. ρλ is the resistivity times an equal path, and its mean is that of the mean conductivity. The Hall mobility is the size of the mean R over the mean resistivity, so in an anisotropic metal it mixes directions. It's left out where the anisotropy is extreme, or puts it above the mobility for every choice of axes. The ballistic conductance is per area of the named plane. x lies along a, y in the plane of a and b, and z at right angles to both.", "tests": "Our tests, as shares of a Hall tensor's largest component (or of 0.5e-10 m³/C, if that is more), for assumed scattering: in the main method, finer meshes and sheets moved about 4,000 metals' tensors at 0 K by a median 0.3%, about one in 100 by over 10%, and the worst by 56%. Our own sum over the triangles stands in for the orbits where the usual sheets failed, where ρλ differs over tenfold between directions, or where the tensors at 0 and 295 K lie very far apart. In PBEsol, VASP with BoltzTraP2 repeated 131 cells of up to 8 atoms within a median 2.5% for equal paths and 5% for equal times, though a tenth were over about 20% off, and the worst 73%. The finer settings moved the mean transverse magnetoresistance at 100 T nm by a median 0.3% of itself and up to 20%, where it's over 0.001%. HSE06's k-mesh is twice as coarse as the others', and neither it nor the phonons' meshes were tested.", "lab_check": "Our Hall coefficients missed their lab check, which was fixed beforehand for equal paths. In 15 nonmagnetic compounds at room temperature, two of them silicides and none an aluminide, the main method's differed from the measured ones by a median 59%, with one sign wrong, and 5 of 14 elements' signs were wrong too. For equal times the compounds' differed by 57%, with no sign wrong. With the phonons' own scattering they differed by 39%, with no sign wrong, in the 14 that gave a value. Most of the measurements are of films or were read off figures, and three doubtful ones were left out. Other studies of three of our worst misses, which we looked for only afterwards, differ from those used by up to tenfold and lie nearer to ours, so these figures may overstate our errors up to twofold.", "series": ["Crystals in Pnma with 4 Pt, 4 Si and 4 X in the primitive cell: Hall coefficients", "Crystals in Pnma with 4 Nb, 4 Si and 4 X in the primitive cell: Hall coefficients"], "doubts": ["Some of these results are doubtful; see the notes after them."], "with_the_phonons'_scattering": "Its phonons weren't calculated, so its stability is unchecked too.", "Hall_coefficient_at_295_K_for_assumed_scattering_1e-10_m3_C": {"r²SCAN": {"equal_mean_free_paths": {"field along a": -2.62, "field along b": -7.52, "field along c": 0.386, "mean": -3.25}, "equal_relaxation_times": {"field along a": -2.78, "field along b": -6.62, "field along c": 1.97, "mean": -2.47}}, "PBEsol": {"equal_mean_free_paths": {"field along a": -2.54, "field along b": -7.91, "field along c": 0.128, "mean": -3.44}, "equal_relaxation_times": {"field along a": -3.28, "field along b": -7.07, "field along c": 1.67, "mean": -2.89}}, "LAK": {"equal_mean_free_paths": {"field along a": -2.71, "field along b": -6.82, "field along c": -0.157, "mean": -3.23}, "equal_relaxation_times": {"field along a": -2.38, "field along b": -6.02, "field along c": 1.97, "mean": -2.14}}, "HSE06": {"equal_mean_free_paths": {"field along a": -3.38, "field along b": -7.39, "field along c": -2.14, "mean": -4.3}, "equal_relaxation_times": {"field along a": -2.68, "field along b": -6.92, "field along c": 0.986, "mean": -2.87}}, "r²SCAN with spin–orbit coupling": {"equal_mean_free_paths": {"field along a": -2.45, "field along b": -8.18, "field along c": 1.24, "mean": -3.13}, "equal_relaxation_times": {"field along a": -0.892, "field along b": -5.46, "field along c": 5.47, "mean": -0.294}}}, "its_mean_for_equal_paths": {"sign": "All 5 methods with a value have it negative, though they share that assumption.", "range_across_methods_1e-10_m3_C": 1.17, "as_percent_of_their_mean_size": 34.0}, "from_that_mean": {"r²SCAN": {"sign": "as of electrons", "Hall_density_1e22_per_cm3": 1.92, "Hall_density_per_atom": 0.292, "Hall_mobility_for_each_nm_of_path_cm2_V_s": 1.64}, "PBEsol": {"sign": "as of electrons", "Hall_density_1e22_per_cm3": 1.81, "Hall_density_per_atom": 0.276, "Hall_mobility_for_each_nm_of_path_cm2_V_s": 1.74}, "LAK": {"sign": "as of electrons", "Hall_density_1e22_per_cm3": 1.93, "Hall_density_per_atom": 0.294, "Hall_mobility_for_each_nm_of_path_cm2_V_s": 1.61}, "HSE06": {"sign": "as of electrons", "Hall_density_1e22_per_cm3": 1.45, "Hall_density_per_atom": 0.22, "Hall_mobility_for_each_nm_of_path_cm2_V_s": 2.05}, "r²SCAN with spin–orbit coupling": {"sign": "as of electrons", "Hall_density_1e22_per_cm3": 2.0, "Hall_density_per_atom": 0.303, "Hall_mobility_for_each_nm_of_path_cm2_V_s": 1.4}}, "by_band_in_r²SCAN_for_equal_paths": {"about": "The bands near the Fermi level, upwards in energy, but for those with next to no part. Two that a screw axis sticks together on a face of the zone count as one.", "bands": [{"percent_of_the_conductivity": 43.6, "part_of_the_mean_Hall_coefficient_1e-10_m3_C": 5.0}, {"percent_of_the_conductivity": 56.4, "part_of_the_mean_Hall_coefficient_1e-10_m3_C": -8.26}]}, "magnetoresistance": {"about": "The rise of the resistivity in a field, in % and to no finer than 0.001, for equal paths. It depends only on the field times the path. A mean is over fields and currents along x, y and z. These values have no lab check.", "transverse_mean": {"r²SCAN": {"100 T nm": 2.7, "1000 T nm": 75.0}, "PBEsol": {"100 T nm": 2.8, "1000 T nm": 76.0}, "LAK": {"100 T nm": 2.7, "1000 T nm": 75.0}, "HSE06": {"100 T nm": 2.8, "1000 T nm": 78.0}, "r²SCAN with spin–orbit coupling": {"100 T nm": 3.6, "1000 T nm": 86.0}}, "longitudinal_mean": {"r²SCAN": {"100 T nm": 1.8, "1000 T nm": 34.0}, "PBEsol": {"100 T nm": 1.8, "1000 T nm": 34.0}, "LAK": {"100 T nm": 1.8, "1000 T nm": 34.0}, "HSE06": {"100 T nm": 1.8, "1000 T nm": 34.0}, "r²SCAN with spin–orbit coupling": {"100 T nm": 1.4, "1000 T nm": 24.0}}, "in_r²SCAN_at_100_T_nm": {"field along x": {"current along x": 2.3, "current along y": 4.1, "current along z": 1.7}, "field along y": {"current along x": 4.0, "current along y": 2.1, "current along z": 1.7}, "field along z": {"current along x": 2.9, "current along y": 1.9, "current along z": 0.93}}}, "Fermi_surface": {"r²SCAN": {"rho_lambda_1e-16_ohm_m2": {"along a": 25.2, "along b": 18.2, "along c": 17.7, "mean": 19.8}, "mean_speed_1e5_m_s": 3.36, "ballistic_conductance_1e15_S_m2": {"(001)": 0.413, "(100)": 0.329, "(010)": 0.418, "(110)": 0.389, "(101)": 0.37, "(011)": 0.398, "(111)": 0.38}}, "PBEsol": {"rho_lambda_1e-16_ohm_m2": {"along a": 24.9, "along b": 18.0, "along c": 17.9, "mean": 19.8}, "mean_speed_1e5_m_s": 3.11, "ballistic_conductance_1e15_S_m2": {"(001)": 0.41, "(100)": 0.33, "(010)": 0.42, "(110)": 0.392, "(101)": 0.37, "(011)": 0.399, "(111)": 0.382}}, "LAK": {"rho_lambda_1e-16_ohm_m2": {"along a": 26.4, "along b": 17.9, "along c": 17.9, "mean": 20.0}, "mean_speed_1e5_m_s": 3.43, "ballistic_conductance_1e15_S_m2": {"(001)": 0.408, "(100)": 0.32, "(010)": 0.42, "(110)": 0.389, "(101)": 0.362, "(011)": 0.398, "(111)": 0.378}}, "HSE06": {"rho_lambda_1e-16_ohm_m2": {"along a": 27.6, "along b": 18.2, "along c": 19.2, "mean": 20.9}, "mean_speed_1e5_m_s": 4.02, "ballistic_conductance_1e15_S_m2": {"(001)": 0.385, "(100)": 0.307, "(010)": 0.409, "(110)": 0.377, "(101)": 0.343, "(011)": 0.386, "(111)": 0.365}}, "r²SCAN with spin–orbit coupling": {"rho_lambda_1e-16_ohm_m2": {"along a": 28.8, "along b": 22.2, "along c": 18.3, "mean": 22.3}, "mean_speed_1e5_m_s": 3.01, "ballistic_conductance_1e15_S_m2": {"(001)": 0.379, "(100)": 0.288, "(010)": 0.349, "(110)": 0.328, "(101)": 0.336, "(011)": 0.343, "(111)": 0.331}}}, "at_0_K": {"Hall_coefficient_1e-10_m3_C": {"r²SCAN": {"equal_mean_free_paths": {"field along a": -2.56, "field along b": -9.62, "field along c": 0.304, "mean": -3.96}, "equal_relaxation_times": {"field along a": -2.79, "field along b": -7.24, "field along c": 1.25, "mean": -2.92}}}, "largest_change_of_a_component_with_finer_meshes_and_sheets_in_r²SCAN": {"equal_mean_free_paths": {"1e-10_m3_C": 0.017, "percent_of_the_largest_component": 0.2}, "equal_relaxation_times": {"1e-10_m3_C": 0.011, "percent_of_the_largest_component": 0.2}}}, "copper_calculated_likewise": {"Hall_coefficient_at_295_K_1e-10_m3_C": {"with_the_phonons'_scattering": {"r²SCAN": -0.399, "PBEsol": -0.389, "RPBE": -0.477}, "equal_mean_free_paths": {"r²SCAN": -0.357, "PBEsol": -0.358, "LAK": -0.35, "HSE06": -0.375}, "equal_relaxation_times": {"r²SCAN": -0.452, "PBEsol": -0.453, "LAK": -0.444, "HSE06": -0.472}}, "transverse_magnetoresistance_at_100_T_nm_percent": {"r²SCAN": 0.027, "PBEsol": 0.027, "LAK": 0.027, "HSE06": 0.028}}, "structure_in_r²SCAN": {"conventional_cell": {"lengths_A": [6.4637, 3.8192, 7.3854], "angles_deg": [90.0, 90.0, 90.0]}, "primitive_vectors_A": [[6.4637, 0.0, 0.0], [0.0, 3.8192, 0.0], [0.0, 0.0, 7.3854]], "fractional_sites": [["Nb", 0.0267, 0.25, 0.1638], ["Nb", 0.4733, 0.75, 0.6638], ["Nb", 0.9733, 0.75, 0.8362], ["Nb", 0.5267, 0.25, 0.3362], ["Pt", 0.1515, 0.25, 0.5657], ["Pt", 0.3485, 0.75, 0.0657], ["Pt", 0.8485, 0.75, 0.4343], ["Pt", 0.6515, 0.25, 0.9343], ["Si", 0.27, 0.25, 0.8738], ["Si", 0.23, 0.75, 0.3738], ["Si", 0.73, 0.75, 0.1262], ["Si", 0.77, 0.25, 0.6262]]}, "notes_on_the_results": {"doubts": ["In HSE06 the program warned of a possible lower state, with a gap or unpaired spins, though true metals can get that warning too. None was searched for.", "In r²SCAN its bands' parts of the mean Hall coefficient for equal paths nearly cancel, so unequal scattering could change even its sign."]}, "run_times": ["r²SCAN relaxation of the crystal, with a search for lower electronic states, in our DFT code (12 atoms): 339 s on 32 vCPUs (AMD EPYC 9755).", "r²SCAN Fermi sheets at 295 K, with their orbits in a magnetic field, in our DFT code (12 atoms): 573 s on 16 vCPUs (Intel Xeon).", "r²SCAN Fermi sheets at 0 K, with their orbits in a magnetic field, in our DFT code, 2 runs (12 atoms): 36 to 179 s each on 16 vCPUs (AMD EPYC, Intel Xeon).", "PBEsol Fermi sheets at 295 K, with their orbits in a magnetic field, in our DFT code, in which at least one calculation stopped for want of memory: 146 s on 16 vCPUs (AMD EPYC).", "PBEsol Fermi sheets at 295 K, with their orbits in a magnetic field, in our DFT code (12 atoms): 38 s on 16 vCPUs (AMD EPYC).", "LAK Fermi sheets at 295 K, with their orbits in a magnetic field, in our DFT code (12 atoms): 668 s on 16 vCPUs (Intel Xeon).", "HSE06 Fermi sheets at 295 K, with their orbits in a magnetic field, in our DFT code (12 atoms): 816 s on 16 vCPUs (Intel Xeon).", "r²SCAN with spin–orbit coupling Fermi sheets at 295 K, with their orbits in a magnetic field, in our DFT code, in which at least one calculation stopped for want of memory: 489 s on 16 vCPUs (AMD EPYC 9755).", "r²SCAN with spin–orbit coupling Fermi sheets at 295 K, with their orbits in a magnetic field, in our DFT code (12 atoms): 133 s on 16 vCPUs (AMD EPYC).", "PBEsol Fermi sheets at 295 K, for the sum over their triangles, in our DFT code (12 atoms): 29 s on 16 vCPUs (AMD EPYC).", "r²SCAN with spin–orbit coupling Fermi sheets at 295 K, for the sum over their triangles, in our DFT code (12 atoms): 190 s on 16 vCPUs (AMD EPYC)."]}